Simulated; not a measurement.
{"conductor": "Mo (bcc)", "boundary": "Σ5 (001) twist boundary", "disorientation_deg": 36.9, "guest": "Al", "series": ["The resistance that guests add to the Σ5 (001) twist boundary of Mo (bcc)", "The resistance that Al adds to conductors' grain boundaries"], "method": "Landauer transmission at zero bias between two semi-infinite perfect crystals, from plane-wave PAW DFT in our DFT code, in r²SCAN, PBEsol and LAK (the meta-GGA of Lebeda, Aschebrock and Kümmel), all on one structure. The junction's potential comes from a slab of 166 atoms, with about 15 Å or more of each crystal, k-points that span 38 Å or more, a Gaussian smearing of 0.1 eV and no search for lower electronic states. Each crystal's potential comes from a bulk run of its own. The plane waves fade out smoothly around 450 eV in r²SCAN, 300 eV in PBEsol and 570 eV in LAK. The conductance per area, G, is averaged over the electrons' energies at 300 K, with the atoms at rest, and is summed over 601 inequivalent k-points in r²SCAN, which the program refined. With G₁ and G₂ the perfect crystals' ballistic conductances, the specific resistance is 1/G − (1/G₁ + 1/G₂)/2, a formula that takes the arriving electrons' directions to be randomised. 1 fΩ m² is 10⁻¹⁵ Ω m². Those sizes and methods are of the cell with 2.01 guests per nm². The clean boundary has the same cutoffs, in its own repeat.", "structure_found_by": "The clean boundary is flat, ordered and at 0 K. 1,030 trials on interatomic potentials, ranked by the learned potential PET-MAD, proposed its forms. r²SCAN relaxed the best in a periodic bicrystal, whose boundaries are about 13 Å apart, and this is the lowest that ended soundly, or the simplest that ties with it. It was then set between two perfect crystals at r²SCAN's lattice, which were held at the offset of that bicrystal's grains, and r²SCAN relaxed the 21 Å between them again, in a slab with about 7 Å or more of each. At 1.01 guests per nm², a learned potential proposed the guest's sites, r²SCAN relaxed 7 of them, and the lowest sound one was taken. Each denser cell starts from that site in a smaller repeat, with no new search, so it needn't be the lowest form at its coverage, and whether it would form wasn't calculated. Every cell was relaxed as a bicrystal with guests at one of its two boundaries, whose grains could part and slide, and then between perfect crystals as the clean one was. The guests are an ordered array, and not a random one. The dilute guest had no moment over 0.1 μB, so no cell has spin.", "tests": "On 15 ordered grain boundaries in 11 conductors, 25 Å of each crystal in the slab changed the resistance by at most 0.5%. Relaxing a region about 10 Å thicker around each of those boundaries changed its resistance by at most 2%. As a second code, SIESTA with TBtrans repeated 200 of our smaller ordered boundaries in PBEsol, on the same structures and by the same formula. Of those, 95 had a guest, and 183 were drawn at random. It gave no result on 2 more. Our DFT code's whole resistance differed from SIESTA's by a median 1.3%, and by at most 20%. In seven null tests, in which the guest was the host's own atom in a shaken supercell, the resistance came within 1.5% of the clean boundary's, and our margin for a real change is twice that. Without the refined run, what the guests add in the main method moved by a median 0.2% of the clean boundary's resistance, and by at most 3%, in 51 cells of 19 cases. A null test at copper's coherent twin was then 3.6% off, so without that run the margin is 7% at a boundary that reflects under a tenth.", "lab_check": "We found no usable measurement of what a known amount of an impurity adds to a boundary's resistance. On elemental metals' clean boundaries this method missed its lab check, as in earlier studies, since real polycrystals resisted up to several times as much.", "the_dilute_site": {"about": "In r²SCAN, PBEsol and RPBE, on r²SCAN's structures, scaled to each method's lattice, at a fixed length and at 0 K. A negative energy favours the boundary over the guest's lowest site in the bulk. In 20 tests, twice the area moved such an energy by about 0.04 eV on average (3 to 6% of the mean size), and by 0.2 eV at most. The lab check above isn't of these energies.", "sort": "in place of Mo", "distance_from_the_boundary's_plane_A": 0.4, "segregation_energy_eV": {"r²SCAN": -0.29, "PBEsol": -0.21, "RPBE": -0.24}}, "by_coverage": [{"guests_per_nm2": 1.01, "guests'_spacing_along_their_rows_and_between_those_A": [10.0, 9.9], "doubts": ["Some of these results are doubtful; see the notes after them."], "results": {"r²SCAN": {"specific_resistance_fOhm_m2": 1.15, "conductance_per_fOhm_m2": 0.5103, "perfect_crystal's_ballistic_conductance_per_fOhm_m2": 1.24, "percent_of_channels_reflected": 58.7, "percent_that_must_reflect_for_want_of_a_channel_at_the_same_wavevector_of_this_cell": 4.0, "program's_estimate_of_the_k_sum's_error_in_the_conductance_percent": 0.7}, "PBEsol": {"specific_resistance_fOhm_m2": 1.09, "conductance_per_fOhm_m2": 0.5328, "perfect_crystal's_ballistic_conductance_per_fOhm_m2": 1.27, "percent_of_channels_reflected": 58.1, "percent_that_must_reflect_for_want_of_a_channel_at_the_same_wavevector_of_this_cell": 4.0, "program's_estimate_of_the_k_sum's_error_in_the_conductance_percent": 0.6}, "LAK": {"specific_resistance_fOhm_m2": 1.23, "conductance_per_fOhm_m2": 0.4828, "perfect_crystal's_ballistic_conductance_per_fOhm_m2": 1.2, "percent_of_channels_reflected": 59.6, "percent_that_must_reflect_for_want_of_a_channel_at_the_same_wavevector_of_this_cell": 3.0, "program's_estimate_of_the_k_sum's_error_in_the_conductance_percent": 0.7}}, "clean_boundary's_specific_resistance_fOhm_m2": {"r²SCAN": 1.12, "PBEsol": 1.07, "LAK": 1.19}, "added_resistance_fOhm_m2": {"r²SCAN": 0.03, "PBEsol": 0.02, "LAK": 0.05}, "added_as_percent_of_the_clean": {"r²SCAN": 3, "PBEsol": 2, "LAK": 4}, "agreement": "The change is within our margin of 3% in some of the methods.", "in_r²SCAN": {"guest's_neighbours_within_1.25_times_its_shortest_bonds_A": {"Mo": [2.56, 2.58, 2.67, 2.67, 2.73, 2.78, 2.85, 2.87, 2.9, 2.99, 3.21]}, "widening_over_the_clean_boundary_A": -0.01, "grains'_slide_from_the_start_A": 0.03, "largest_change_in_a_distance_under_3.5_A_from_the_start_A": 0.07, "guest's_Bader_charge_e": "left out, as the program doubted its basins"}, "notes_on_the_results": {"doubts": ["In r²SCAN and PBEsol and LAK this cell or the clean one lacks the second, refined self-consistent run, so their difference is less sure.", "In the transmission's longer slab r²SCAN leaves a force of 0.11 eV/Å on a relaxed atom."]}}, {"guests_per_nm2": 2.01, "guests'_spacing_along_their_rows_and_between_those_A": [7.0, 7.1], "doubts": ["Some of these results are doubtful; see the notes after them."], "results": {"r²SCAN": {"specific_resistance_fOhm_m2": 1.19, "conductance_per_fOhm_m2": 0.5002, "perfect_crystal's_ballistic_conductance_per_fOhm_m2": 1.24, "percent_of_channels_reflected": 59.5, "percent_that_must_reflect_for_want_of_a_channel_at_the_same_wavevector_of_this_cell": 7.0, "program's_estimate_of_the_k_sum's_error_in_the_conductance_percent": 0.7}, "PBEsol": {"specific_resistance_fOhm_m2": 1.12, "conductance_per_fOhm_m2": 0.5245, "perfect_crystal's_ballistic_conductance_per_fOhm_m2": 1.27, "percent_of_channels_reflected": 58.8, "percent_that_must_reflect_for_want_of_a_channel_at_the_same_wavevector_of_this_cell": 7.0, "program's_estimate_of_the_k_sum's_error_in_the_conductance_percent": 0.7}, "LAK": {"specific_resistance_fOhm_m2": 1.28, "conductance_per_fOhm_m2": 0.4717, "perfect_crystal's_ballistic_conductance_per_fOhm_m2": 1.2, "percent_of_channels_reflected": 60.5, "percent_that_must_reflect_for_want_of_a_channel_at_the_same_wavevector_of_this_cell": 6.0, "program's_estimate_of_the_k_sum's_error_in_the_conductance_percent": 0.7}}, "clean_boundary's_specific_resistance_fOhm_m2": {"r²SCAN": 1.12, "PBEsol": 1.07, "LAK": 1.19}, "added_resistance_fOhm_m2": {"r²SCAN": 0.07, "PBEsol": 0.05, "LAK": 0.1}, "added_as_percent_of_the_clean": {"r²SCAN": 7, "PBEsol": 5, "LAK": 8}, "agreement": "All 3 methods with a value have it raise the resistance, by 5% to 8%.", "in_r²SCAN": {"guest's_neighbours_within_1.25_times_its_shortest_bonds_A": {"Mo": [2.56, 2.59, 2.67, 2.69, 2.73, 2.79, 2.87, 2.88, 2.93, 3.0, 3.21]}, "widening_over_the_clean_boundary_A": -0.01, "grains'_slide_from_the_start_A": 0.1, "largest_change_in_a_distance_under_3.5_A_from_the_start_A": 0.15, "guest's_Bader_charge_e": "left out, as the program doubted its basins"}, "notes_on_the_results": {"doubts": ["In r²SCAN and PBEsol and LAK this cell or the clean one lacks the second, refined self-consistent run, so their difference is less sure.", "In the transmission's longer slab r²SCAN leaves a force of 0.12 eV/Å on a relaxed atom."]}}], "the_boundary": {"about": "In r²SCAN, for the clean boundary in the periodic bicrystal. A bond joins atoms within 3.8 Å. An atom is disturbed if its neighbours lie, as a root mean square, over a tenth of the shortest bond from their places in either grain.", "lattice_constants_A": [3.151, 3.151, 3.151], "energy_J_m2": 2.285, "excess_volume_A3_per_A2": 0.18, "repeat's_area_A2": 49.6, "the_boundary's_plane_is": "no mirror or glide plane", "disturbed_atoms_per_nm2": 36.3, "net_bonds_missing_per_nm2": 8.1, "shortest_distances_A": {"bicrystal": {"Mo–Mo": 2.51}, "bulk": {"Mo–Mo": 2.73}}}, "structure_at_2.01_guests_per_nm2": {"guest's_place_among_the_atoms_between_counted_from_0": 31, "repeat_in_the_plane_A": [[4.9818, -4.9818, 0.0], [4.9818, 4.9818, 0.0]], "lower_crystal": {"fills_the_heights_below_A": 2.612, "vectors_A": [[2.9891, -0.9964, 0.0], [0.9964, 2.9891, 0.0], [-1.9927, -0.9964, 1.5754]], "atoms_A": [["Mo", 1.494, -0.5, 6.551]]}, "atoms_between_A": [["Mo", 5.479, 1.492, 3.407], ["Mo", 1.494, -0.501, 3.406], ["Mo", 2.49, 2.489, 3.409], ["Mo", 8.467, 0.497, 3.406], ["Mo", 4.484, -1.497, 3.404], ["Mo", 3.485, 0.494, 4.966], ["Mo", 4.484, 3.484, 4.971], ["Mo", 5.478, -3.49, 4.964], ["Mo", 6.476, -0.502, 4.972], ["Mo", 2.492, -2.497, 4.964], ["Mo", 1.491, -0.5, 6.554], ["Mo", 4.486, -1.498, 6.551], ["Mo", 2.489, 2.493, 6.566], ["Mo", 5.479, 1.494, 6.563], ["Mo", 8.466, 0.493, 6.564], ["Mo", 5.483, -3.489, 8.102], ["Mo", 3.481, 0.492, 8.111], ["Mo", 2.489, -2.498, 8.106], ["Mo", 6.479, -0.497, 8.139], ["Mo", 4.486, 3.476, 8.14], ["Mo", 1.482, -0.506, 9.69], ["Mo", 4.516, -1.497, 9.687], ["Mo", 7.475, -2.471, 9.697], ["Mo", 5.467, 1.488, 9.703], ["Mo", 8.463, 0.453, 9.718], ["Mo", 5.487, -3.476, 11.157], ["Mo", 2.609, -2.44, 11.178], ["Mo", 3.384, 0.429, 11.184], ["Mo", 4.615, 3.365, 11.338], ["Mo", 6.362, -0.33, 11.344], ["Mo", 7.405, -2.217, 12.704], ["Al", 8.559, 0.32, 12.71], ["Mo", 1.424, -0.048, 13.071], ["Mo", 4.56, -1.93, 13.124], ["Mo", 4.26, 0.99, 13.463], ["Mo", 6.728, 2.13, 13.476], ["Mo", 6.142, -0.068, 14.813], ["Mo", 4.84, 3.227, 14.811], ["Mo", 1.96, 1.971, 15.01], ["Mo", 3.005, -0.912, 15.015], ["Mo", 4.054, -3.795, 15.073], ["Mo", 4.047, 1.086, 16.472], ["Mo", 6.953, 2.074, 16.485], ["Mo", 1.014, 0.068, 16.492], ["Mo", 4.988, -1.89, 16.499], ["Mo", 7.979, -0.914, 16.499], ["Mo", 4.991, 3.085, 18.037], ["Mo", 6.009, 0.089, 18.041], ["Mo", 6.993, -2.905, 18.075], ["Mo", 3.008, -0.905, 18.078], ["Mo", 4.004, -3.887, 18.088], ["Mo", 6.989, 2.082, 19.627], ["Mo", 4.007, 1.089, 19.624], ["Mo", 7.991, -0.906, 19.632], ["Mo", 5.0, -1.9, 19.632], ["Mo", 1.014, 0.087, 19.634], ["Mo", 5.998, 0.091, 21.213], ["Mo", 5.001, 3.081, 21.211], ["Mo", 4.004, -3.892, 21.221], ["Mo", 3.008, -0.906, 21.219], ["Mo", 6.995, -2.902, 21.218], ["Mo", 5.0, -1.903, 22.78], ["Mo", 4.004, 1.086, 22.779], ["Mo", 7.99, -0.908, 22.782], ["Mo", 6.993, 2.08, 22.779], ["Mo", 1.016, 0.087, 22.781]], "upper_crystal": {"fills_the_heights_above_A": 23.573, "vectors_A": [[2.9891, 0.9964, 0.0], [-0.9964, 2.9891, 0.0], [-0.9964, -1.9927, 1.5754]], "atoms_A": [["Mo", 6.994, 2.083, 19.635]]}}, "run_times": ["r²SCAN relaxation between two leads, in our DFT code (106 atoms): 16 s on one H200.", "r²SCAN relaxation of a bicrystal and its third vector, in our DFT code, 2 runs (82 to 164 atoms): 12 to 31 s each on one H100.", "r²SCAN relaxation of a bicrystal and its third vector, in our DFT code, 2 runs (82 to 164 atoms): 91 to 256 s each on 32 vCPUs (AMD EPYC 9755, Intel Xeon).", "r²SCAN relaxation between two leads, in our DFT code, 2 runs (106 to 212 atoms): 20 to 57 s each on one H100.", "r²SCAN transmission in our DFT code, 2 runs (166 to 332 atoms): 191 to 709 s each on one H100.", "PBEsol transmission in our DFT code, 2 runs (166 to 332 atoms): 214 to 636 s each on one H100.", "LAK transmission in our DFT code, 3 runs (166 to 332 atoms): 234 to 866 s each on one H100.", "r²SCAN transmission in our DFT code (166 atoms): 4,591 s on 32 vCPUs (AMD EPYC 9755).", "PBEsol transmission in our DFT code (166 atoms): 4,577 s on 32 vCPUs (AMD EPYC 9755)."]}